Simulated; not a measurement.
{"material": "Pm-3m YMg(111) on P6₃/mmc Ti₂AlN(0001)", "family": "joints between two conductors", "design": {"substrate": "Ti2AlN", "film": "YMg", "fit": 1}, "method": "One abrupt interface between two stoichiometric slabs in vacuum, at 0 K, with the film strained to the substrate. Indices are on the axes of each space group's standard setting. Each crystal was relaxed beforehand in r²SCAN+rVV10 in VASP. The learned potential PET-MAD ranked its faces and endings, and with D3 chose the arrangement, and but for magnetic metals and some other magnets set the film's thinning and inner displacements and each slab's far face, which DFT holds as they are. r²SCAN+rVV10 in our DFT code (PAW, 480 eV, dipole correction) relaxed up to 6 Å on each side of the interface, and the same atoms of each slab alone, for up to three pairs of endings. The values are those of the pair with the highest work of separation less the cost of its two cuts, which is the potential's less what the bare slabs gain in DFT.", "check_against_measurements": {"summary": "The works were compared with published values for 30 pairs. The 6 pairs of solid elements, whose values rest on estimated surface energies, were 0.27 J/m² off (root mean square), but the 24 of a metal on a carbide, nitride or boride, mostly measured as liquid drops and then raised by 28% (the median by which the solid metals' calculated surface energies exceed their liquids' measured surface tensions), were 1.3 J/m² too high on average, and their differences hardly beat predicting none (1.15 against 1.26 J/m²). The work functions of 41 faces, nearly all of elements, were 0.31 eV off, and 0.11 eV too low on average. Works between other compounds, and the distance, are unchecked. About a fifth of the library was added after this comparison: most of its magnets, ordered alloys and semimetals, every crystal of over 24 atoms, and those with Pr, Nd or a noble gas.", "properties": {"work of separation": {"bar": "missed, with an error in a change of 1.18 J/m², against a bar of 0.45 and 1.44 for predicting no change", "least_change_taken_as_resolved": "1.45 J/m²"}, "contact potential": {"bar": "missed, with an error in a change of 0.41 eV, against a bar of 0.30 and 0.82 for predicting no change", "least_change_taken_as_resolved": "0.45 eV"}}}, "warnings": ["Nothing tests how far the two crystals would react in time, or whether this interface could be grown. Other faces, endings or oxygen contents can give very different values."], "substrate": {"formula": "Ti2AlN", "space_group": "P6_3/mmc", "lattice_lengths_A": [2.975, 2.975, 13.605], "face": "(0001)", "cells_in_the_ending": 1, "outer_planes_before_relaxing": "Ti, N at 1.2 Å, Ti at 2.3 Å", "on_the_relaxed_bare_face": "each element's outermost atom lies at a depth of 0.0 Å for Ti, 1.1 Å for N and 4.5 Å for Al", "bare_work_function_eV": 4.87}, "film": {"formula": "YMg", "space_group": "Pm-3m", "lattice_lengths_A": [3.802, 3.802, 3.802], "face": "(111)", "cells_in_the_ending": 1, "outer_planes_before_relaxing": "Mg, Y at 1.1 Å, Mg at 2.2 Å", "on_the_relaxed_bare_face": "each element's outermost atom lies at a depth of 0.0 Å for Mg and 1.1 Å for Y", "note": "The lattice lengths are the unstrained crystal's, and the bare levels the strained film's.", "bare_work_function_eV": 3.52}, "fit": "4 cells of YMg(111) on 13 of Ti₂AlN(0001), with [01-1] along [7-5-20], in 99.7 Å² and 152 atoms; the film is strained by −0.3% and −0.3% in the plane and +0.2% along its normal", "values": {"work_of_separation_J_per_m2": 2.61, "shortest_distance_across_A": 2.74, "contact_potential_eV": -1.36}, "standard_errors": {"work_of_separation_J_per_m2": 0.01, "contact_potential_eV": 0.37, "shortest_distance_across_A": 0.11}, "definitions": {"work_of_separation_J_per_m2": "The energy to part the interface into two relaxed slabs, with the film still strained.", "shortest_distance_across_A": "The shortest distance between an atom of the substrate and one of the film.", "contact_potential_eV": "The film's work function less the substrate's, on the bare faces that join.", "standard_errors": "Rough allowances for tied endings, a field in a slab, charge in r²SCAN's bands or a semimetal's gap on the k-mesh. They aren't statistical, and leave out the method's own error."}, "search": ["the learned potential PET-MAD, with D3's dispersion, relaxed 64 placings of 4 pairs of endings, and has a work of separation of 2.96 J/m² for this one", "Ti₂AlN ends, before relaxing and in one cell of its face, in Ti, N at 1.2 Å, Ti at 2.3 Å", "YMg ends, before relaxing and in one cell of its face, in Mg, Y at 1.1 Å, Mg at 2.2 Å"], "other_endings": ["in the same DFT with YMg ending in Y, Mg at 1.1 Å, Y at 2.2 Å, which ranks 0.01 J/m² behind: contact potential −2.09 eV and work of separation 2.59 J/m², with a bare work function of 2.78 eV for YMg and Y–Ti nearest across (its joined cell's furthest atom, of Y, moved 0.57 Å)", "in the same DFT with Ti₂AlN ending in Al, Ti at 2.2 Å and YMg ending in Y, Mg at 1.1 Å, Y at 2.2 Å, which ranks 0.41 J/m² behind: contact potential −1.27 eV and work of separation 2.22 J/m², with a bare work function of 4.04 eV for Ti₂AlN, a bare work function of 2.78 eV for YMg and Y–Al nearest across (its joined cell's furthest atom, of Al, moved 1.32 Å; less sure, for a rearranged joined cell)", "another pair of endings ties with the first, in this ranking or in the potential's alone, so its values could have come first"], "bonding": "shortest distance across 2.74 Å (Mg–Ti, the film's atom first); contacts within 1.17 times their covalent radii and 0.7 Å of both atoms' shortest: Mg–Ti 12.0 per nm² at 2.74–3.11 Å, Y–Ti 9.0 per nm² at 3.15–3.60 Å", "structure": {"cell_A": [[-2.975, 10.306, 0.0], [-7.438, -7.73, 0.0], [0.0, 0.0, 38.4]], "symbols": "Al Ti N Ti Al Ti N Ti Al Ti N Ti Al Ti N Ti Al Ti N Ti Al Ti N Ti Al Ti N Ti Al Ti N Ti Al Ti N Ti Al Ti N Ti Al Ti N Ti Al Ti N Ti Al Ti N Ti Al Ti N Ti Al Ti N Ti Al Ti N Ti Al Ti N Ti Al Ti N Ti Al Ti N Ti Al Ti N Ti Al Ti N Ti Al Ti N Ti Al Ti N Ti Al Ti N Ti Al Ti N Ti Al Ti N Ti Y Mg Y Mg Y Mg Y Mg Y Mg Y Mg Y Mg Y Mg Y Mg Y Mg Y Mg Y Mg Y Mg Y Mg Y Mg Y Mg Y Mg Y Mg Y Mg Y Mg Y Mg Y Mg Y Mg Y Mg", "substrate_atoms": 104, "positions_from_the_learned_potential_A": [[-5.95, -3.44, 6.6], [-4.46, -4.3, 8.82], [-5.95, -5.15, 10.0], [-5.95, -3.44, 11.16], [-4.46, -4.29, 13.36], [-5.95, -3.43, 15.58], [-5.94, -5.16, 16.69], [-4.48, -4.29, 17.9], [-7.44, -0.86, 6.6], [-5.95, -1.72, 8.82], [-7.44, -2.58, 10.0], [-7.44, -0.86, 11.16], [-5.95, -1.72, 13.36], [-7.44, -0.86, 15.6], [-7.45, -2.57, 16.74], [-5.97, -1.72, 17.91], [-8.92, 1.71, 6.6], [-7.44, 0.86, 8.82], [-8.93, 0.0, 10.0], [-8.93, 1.72, 11.16], [-7.44, 0.86, 13.36], [-8.92, 1.71, 15.58], [-8.92, 0.0, 16.74], [-7.43, 0.84, 17.91], [-4.46, -0.86, 6.6], [-2.98, -1.72, 8.82], [-4.46, -2.58, 10.0], [-4.46, -0.86, 11.16], [-2.98, -1.72, 13.36], [-4.47, -0.86, 15.58], [-4.47, -2.58, 16.74], [-2.97, -1.72, 17.82], [-5.95, 1.71, 6.6], [-4.46, 0.86, 8.82], [-5.95, 0.0, 10.0], [-5.95, 1.72, 11.16], [-4.46, 0.86, 13.36], [-5.96, 1.71, 15.58], [-5.95, -0.01, 16.74], [-4.46, 0.9, 17.83], [-7.44, 4.29, 6.6], [-5.95, 3.43, 8.82], [-7.44, 2.58, 10.0], [-7.44, 4.29, 11.16], [-5.95, 3.44, 13.36], [-7.42, 4.29, 15.58], [-7.44, 2.57, 16.74], [-5.95, 3.42, 17.9], [-2.97, 1.71, 6.6], [-1.49, 0.86, 8.82], [-2.98, 0.0, 10.0], [-2.98, 1.72, 11.16], [-1.49, 0.86, 13.36], [-2.96, 1.7, 15.58], [-2.96, 0.01, 16.75], [-1.49, 0.85, 18.04], [-4.46, 4.29, 6.6], [-2.98, 3.43, 8.82], [-4.46, 2.58, 10.0], [-4.46, 4.29, 11.16], [-2.98, 3.44, 13.36], [-4.47, 4.3, 15.59], [-4.47, 2.58, 16.69], [-2.98, 3.42, 17.82], [-5.95, 6.87, 6.6], [-4.46, 6.01, 8.82], [-5.95, 5.15, 10.0], [-5.95, 6.87, 11.16], [-4.46, 6.01, 13.36], [-5.96, 6.86, 15.58], [-5.95, 5.15, 16.74], [-4.45, 6.01, 17.91], [-7.44, -6.01, 6.6], [-8.93, 3.43, 8.82], [-0.0, 0.0, 10.0], [-7.44, -6.01, 11.16], [-8.93, 3.44, 13.36], [-7.46, -6.03, 15.58], [-0.02, -0.0, 16.75], [-8.93, 3.44, 17.82], [-1.49, 4.29, 6.6], [-7.44, -4.3, 8.82], [-1.49, 2.58, 10.0], [-1.49, 4.29, 11.16], [-7.44, -4.29, 13.36], [-1.49, 4.3, 15.59], [-1.48, 2.56, 16.75], [-7.4, -4.32, 17.82], [-2.97, 6.87, 6.6], [-8.93, -1.72, 8.82], [-2.98, 5.15, 10.0], [-2.98, 6.87, 11.16], [-8.93, -1.72, 13.36], [-2.97, 6.86, 15.59], [-2.97, 5.15, 16.75], [-8.92, -1.7, 17.92], [-1.49, -0.86, 6.6], [-2.98, 8.59, 8.82], [-4.46, 7.73, 10.0], [-1.49, -0.86, 11.16], [-2.98, 8.59, 13.36], [-1.49, -0.84, 15.58], [-4.47, 7.72, 16.69], [-3.01, 8.56, 17.82], [-1.48, 0.86, 31.8], [-3.71, 3.01, 30.82], [-8.17, -3.86, 29.8], [-1.48, 0.87, 28.63], [-3.71, 3.01, 27.54], [-8.17, -3.86, 26.47], [-1.48, 0.87, 25.37], [-3.66, 3.04, 24.19], [-8.1, -3.85, 23.28], [-1.5, 0.87, 21.96], [-3.97, 2.75, 20.76], [-1.19, 4.01, 20.19], [-6.69, 2.15, 31.8], [-5.94, -6.0, 30.82], [-5.94, 5.16, 29.8], [-6.69, 2.15, 28.63], [-5.94, -6.01, 27.54], [-5.94, 5.16, 26.47], [-6.69, 2.16, 25.37], [-5.93, -6.06, 24.18], [-5.92, 5.16, 23.31], [-6.89, 2.28, 21.96], [-6.09, -5.68, 20.76], [-5.99, 5.17, 20.26], [-2.97, 6.01, 31.8], [-2.22, -2.14, 30.82], [-9.66, 1.29, 29.8], [-2.97, 6.02, 28.63], [-2.23, -2.14, 27.54], [-9.66, 1.3, 26.47], [-2.97, 6.02, 25.37], [-2.28, -2.11, 24.19], [-9.71, 1.23, 23.28], [-2.97, 5.8, 21.93], [-4.84, 8.1, 20.75], [-9.29, 1.58, 20.19], [-5.2, -3.0, 31.8], [-7.43, -0.85, 30.82], [-4.45, 0.01, 29.8], [-5.2, -3.0, 28.63], [-7.43, -0.85, 27.54], [-4.46, 0.01, 26.47], [-5.2, -3.0, 25.37], [-7.43, -0.85, 24.28], [-4.51, 0.07, 23.28], [-4.99, -2.92, 21.95], [-7.41, -0.87, 20.86], [-4.35, -0.46, 20.2]], "relaxed_positions_A": [[-5.95, -3.44, 6.6], [-4.46, -4.3, 8.82], [-5.95, -5.15, 10.0], [-5.95, -3.44, 11.16], [-4.46, -4.29, 13.36], [-5.94, -3.42, 15.6], [-5.94, -5.15, 16.72], [-4.47, -4.3, 17.92], [-7.44, -0.86, 6.6], [-5.95, -1.72, 8.82], [-7.44, -2.58, 10.0], [-7.44, -0.86, 11.16], [-5.95, -1.72, 13.36], [-7.44, -0.86, 15.62], [-7.44, -2.57, 16.77], [-5.96, -1.72, 17.95], [-8.92, 1.71, 6.6], [-7.44, 0.86, 8.82], [-8.93, 0.0, 10.0], [-8.93, 1.72, 11.16], [-7.44, 0.86, 13.36], [-8.92, 1.72, 15.6], [-8.92, 0.0, 16.77], [-7.43, 0.84, 17.95], [-4.46, -0.86, 6.6], [-2.98, -1.72, 8.82], [-4.46, -2.58, 10.0], [-4.46, -0.86, 11.16], [-2.98, -1.72, 13.36], [-4.47, -0.86, 15.6], [-4.47, -2.57, 16.79], [-2.96, -1.72, 17.86], [-5.95, 1.71, 6.6], [-4.46, 0.86, 8.82], [-5.95, 0.0, 10.0], [-5.95, 1.72, 11.16], [-4.46, 0.86, 13.36], [-5.96, 1.72, 15.6], [-5.95, -0.01, 16.77], [-4.46, 0.89, 17.85], [-7.44, 4.29, 6.6], [-5.95, 3.43, 8.82], [-7.44, 2.58, 10.0], [-7.44, 4.29, 11.16], [-5.95, 3.44, 13.36], [-7.43, 4.29, 15.6], [-7.44, 2.57, 16.79], [-5.94, 3.43, 17.92], [-2.97, 1.71, 6.6], [-1.49, 0.86, 8.82], [-2.98, 0.0, 10.0], [-2.98, 1.72, 11.16], [-1.49, 0.86, 13.36], [-2.96, 1.71, 15.61], [-2.97, 0.01, 16.78], [-1.49, 0.86, 18.06], [-4.46, 4.29, 6.6], [-2.98, 3.43, 8.82], [-4.46, 2.58, 10.0], [-4.46, 4.29, 11.16], [-2.98, 3.44, 13.36], [-4.46, 4.31, 15.6], [-4.47, 2.59, 16.72], [-2.99, 3.42, 17.87], [-5.95, 6.87, 6.6], [-4.46, 6.01, 8.82], [-5.95, 5.15, 10.0], [-5.95, 6.87, 11.16], [-4.46, 6.01, 13.36], [-5.96, 6.87, 15.6], [-5.95, 5.15, 16.76], [-4.46, 6.02, 17.91], [-7.44, -6.01, 6.6], [-8.93, 3.43, 8.82], [-0.0, 0.0, 10.0], [-7.44, -6.01, 11.16], [-8.93, 3.44, 13.36], [-7.45, -6.02, 15.61], [-0.01, -0.0, 16.78], [-8.93, 3.45, 17.86], [-1.49, 4.29, 6.6], [-7.44, -4.3, 8.82], [-1.49, 2.58, 10.0], [-1.49, 4.29, 11.16], [-7.44, -4.29, 13.36], [-1.49, 4.3, 15.61], [-1.48, 2.57, 16.78], [-7.41, -4.31, 17.85], [-2.97, 6.87, 6.6], [-8.93, -1.72, 8.82], [-2.98, 5.15, 10.0], [-2.98, 6.87, 11.16], [-8.93, -1.72, 13.36], [-2.97, 6.86, 15.6], [-2.97, 5.16, 16.79], [-8.91, -1.7, 17.95], [-1.49, -0.86, 6.6], [-2.98, 8.59, 8.82], [-4.46, 7.73, 10.0], [-1.49, -0.86, 11.16], [-2.98, 8.59, 13.36], [-1.49, -0.84, 15.61], [-4.47, 7.72, 16.72], [-3.0, 8.57, 17.85], [-1.47, 0.86, 31.86], [-3.71, 3.01, 30.88], [-8.17, -3.86, 29.85], [-1.48, 0.87, 28.69], [-3.71, 3.01, 27.6], [-8.17, -3.86, 26.52], [-1.48, 0.87, 25.42], [-3.67, 3.03, 24.25], [-8.11, -3.85, 23.36], [-1.47, 0.86, 22.06], [-3.9, 2.74, 20.8], [-1.13, 3.98, 20.27], [-6.68, 2.15, 31.86], [-5.94, -6.0, 30.88], [-5.94, 5.16, 29.85], [-6.68, 2.15, 28.69], [-5.94, -6.01, 27.6], [-5.94, 5.16, 26.52], [-6.68, 2.16, 25.42], [-5.94, -6.06, 24.26], [-5.95, 5.15, 23.35], [-6.84, 2.25, 22.01], [-6.03, -5.72, 20.81], [-5.92, 5.15, 20.28], [-2.96, 6.01, 31.86], [-2.22, -2.14, 30.88], [-9.66, 1.29, 29.85], [-2.96, 6.02, 28.69], [-2.22, -2.14, 27.6], [-9.66, 1.3, 26.52], [-2.96, 6.02, 25.42], [-2.26, -2.13, 24.26], [-9.68, 1.23, 23.36], [-2.99, 5.8, 22.02], [-4.89, 8.11, 20.81], [-9.35, 1.58, 20.26], [-5.19, -3.0, 31.86], [-7.43, -0.85, 30.88], [-4.45, 0.01, 29.85], [-5.19, -3.0, 28.69], [-7.43, -0.85, 27.6], [-4.45, 0.01, 26.52], [-5.19, -3.0, 25.42], [-7.42, -0.86, 24.34], [-4.49, 0.04, 23.35], [-5.03, -2.91, 22.0], [-7.46, -0.86, 20.93], [-4.39, -0.42, 20.26]], "largest_force_eV_per_A": 0.018}, "run_times": ["structure search with the learned potential PET-MAD and D3 (152 atoms): 259 s on 16 vCPUs (AMD EPYC).", "r²SCAN+rVV10 relaxation of a slab in our DFT code, 7 runs (48 to 152 atoms): 37 to 561 s each on 16 vCPUs (AMD EPYC, Intel Xeon).", "r²SCAN+rVV10 single point of a slab in our DFT code, 7 runs (48 to 152 atoms): 37 to 623 s each on 16 vCPUs (AMD EPYC, Intel Xeon)."]}